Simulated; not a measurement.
{"series": "Core levels after a step on amorphous SiO₂ with 4.1 OH per nm²: first SiL₄ binds at O–H and loses L as HL; and in this step the grafted group loses L as HL to another O–H", "what_changes": "the ligand L", "about": "These values are gathered from the members' own records, and the series may have further members that aren't given here. A pair of members is compared in the methods that have both. The methods disagree on it if two put it in opposite orders, each by more than any stated margin, and it's otherwise too close to tell if one is within that margin. Signs are counted likewise. A percentage is null where the mean size is within the margin. Agreement between methods doesn't show that they're right.", "quantities": [{"quantity": "Si 2p3/2 binding energy from the clean face's vacuum level, in eV", "methods_and_checks": ["Plane-wave PAW DFT in VASP 6.6.1, as the difference of total energies with and without a core hole, corrected on a surface for the hole's periodic images. Each functional takes the same structure, which r²SCAN+rVV10 in our DFT code relaxed, mostly from a learned potential's proposal. Each element's binding energies are tied to one measured line, so the functionals' agreement on their size shows little, and it's their changes between members that test them. The runs have a frozen core, and on our test molecules r²SCAN's 2p shifts of Al, Si, P and S were on average 6 to 7% larger than all-electron PySCF's, by up to 0.6 eV, and some metals' were off by as large a share or more. A small shift whose initial- and final-state parts nearly cancel can be off by a larger one. A member with unlike atoms of an element gives the sort that its note names. Unless the quantity names an element, that atom can be of another element from one member to the next, as the one that binds comes first. Outside metals each face has its own zero, its vacuum level, so a change of binding energy between faces includes that of their potentials, and spectra wouldn't show it as it stands. Members can differ in their site and coverage, and their own records have the known errors."], "members": [{"member": "Cl", "note": "2p3/2 of Si in Cl2Si, bonded to 2 Cl, and to 2 O of the surface; its sort is unchecked against measurements", "r²SCAN": 109.53, "HSE06": 109.59, "PBEsol": 109.27}, {"member": "F", "note": "2p3/2 of Si in F2Si, bonded to 2 F, and to 2 O of the surface; its sort is unchecked against measurements", "r²SCAN": 110.08, "HSE06": 110.15, "PBEsol": 109.79}, {"member": "I", "note": "2p3/2 of Si in I2Si, bonded to 2 I, and to 2 O of the surface; its sort is unchecked against measurements", "r²SCAN": 108.86, "HSE06": 108.95, "PBEsol": 108.68}, {"member": "OEt", "note": "2p3/2 of Si in C4H10O2Si, bonded to 2 O, and to 2 O of the surface; its sort is unchecked against measurements", "r²SCAN": 108.6, "HSE06": 108.65, "PBEsol": 108.38}], "agreement": {"margin": 0.1, "all methods": {"on_each_member's_sign": {"agree": 4, "disagree": 0}, "on_each_pair's_order": {"agree": 6, "disagree": 0}}, "HSE06 against r²SCAN": {"on_each_member's_sign": {"agree": 4, "disagree": 0}, "on_each_pair's_order": {"agree": 6, "disagree": 0}, "mean_difference": 0.0675, "mean_absolute_difference_as_percent_of_the_mean_size": 0.1, "mean_absolute_difference_in_changes_between_members_as_percent_of_their_mean_size": 2.5}, "PBEsol against r²SCAN": {"on_each_member's_sign": {"agree": 4, "disagree": 0}, "on_each_pair's_order": {"agree": 6, "disagree": 0}, "mean_difference": -0.237, "mean_absolute_difference_as_percent_of_the_mean_size": 0.2, "mean_absolute_difference_in_changes_between_members_as_percent_of_their_mean_size": 7.2}}}, {"quantity": "shift from the substrate's own line, of a surface atom that the species has changed, in eV", "methods_and_checks": ["Plane-wave PAW DFT in VASP 6.6.1, as the difference of total energies with and without a core hole, corrected on a surface for the hole's periodic images. Each functional takes the same structure, which r²SCAN+rVV10 in our DFT code relaxed, mostly from a learned potential's proposal. Each element's binding energies are tied to one measured line, so the functionals' agreement on their size shows little, and it's their changes between members that test them. The runs have a frozen core, and on our test molecules r²SCAN's 2p shifts of Al, Si, P and S were on average 6 to 7% larger than all-electron PySCF's, by up to 0.6 eV, and some metals' were off by as large a share or more. A small shift whose initial- and final-state parts nearly cancel can be off by a larger one. A member with unlike atoms of an element gives the sort that its note names. Unless the quantity names an element, that atom can be of another element from one member to the next, as the one that binds comes first. Outside metals each face has its own zero, its vacuum level, so a change of binding energy between faces includes that of their potentials, and spectra wouldn't show it as it stands. Members can differ in their site and coverage, and their own records have the known errors."], "members": [{"member": "Cl", "note": "1s of surface O bonded to Si, and to Si of the species; its sort is unchecked against measurements", "r²SCAN": 0.34, "HSE06": 0.37, "PBEsol": 0.36}, {"member": "F", "note": "1s of surface O bonded to Si, and to Si of the species; its sort is unchecked against measurements", "r²SCAN": 0.68, "HSE06": 0.71, "PBEsol": 0.69}, {"member": "I", "note": "1s of surface O bonded to Si, and to Si of the species; its sort is unchecked against measurements", "r²SCAN": 0.05, "HSE06": 0.08, "PBEsol": 0.07}, {"member": "OEt", "note": "1s of surface O bonded to Si, and to Si of the species; its sort is unchecked against measurements", "r²SCAN": 0.06, "HSE06": 0.09, "PBEsol": 0.09}], "agreement": {"margin": 0.1, "all methods": {"on_each_member's_sign": {"agree": 2, "disagree": 0, "too_close_to_tell": 2}, "on_each_pair's_order": {"agree": 5, "disagree": 0, "too_close_to_tell": 1}}, "HSE06 against r²SCAN": {"on_each_member's_sign": {"agree": 2, "disagree": 0, "too_close_to_tell": 2}, "on_each_pair's_order": {"agree": 5, "disagree": 0, "too_close_to_tell": 1}, "mean_difference": 0.03, "mean_absolute_difference_as_percent_of_the_mean_size": 10.6, "mean_absolute_difference_in_changes_between_members_as_percent_of_their_mean_size": 0.0}, "PBEsol against r²SCAN": {"on_each_member's_sign": {"agree": 2, "disagree": 0, "too_close_to_tell": 2}, "on_each_pair's_order": {"agree": 5, "disagree": 0, "too_close_to_tell": 1}, "mean_difference": 0.02, "mean_absolute_difference_as_percent_of_the_mean_size": 7.1, "mean_absolute_difference_in_changes_between_members_as_percent_of_their_mean_size": 2.8}}}]}